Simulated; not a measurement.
{"formula": "YAg2Cl5", "space_group": "C2/c", "property": "Bader charges", "method": {"name": "r²SCAN+rVV10, with Bader's analysis of the density", "program": "our DFT code", "known_error": "In our tests on over 100 crystals, our DFT code's and VASP's mean charges of an element differed by 0.01 e in the median, and by about 0.3 e at most, in perchlorates, where our DFT code's match a calculation with all the electrons."}, "notes": ["Sites are numbered by element in the order of the structure's list, and are given only where an element's atoms differ by 0.05 e or more.", "A Bader charge is not an oxidation state: in a salt it's usually smaller, and in an alloy it also counts how the atoms share the space.", "Our own script averages the atoms' charges, and gives any maximum of the density on a bond between two like atoms of a non-metal or metalloid to those atoms.", "The remaining notes are on the crystal's structure and ground state.", "r²SCAN+rVV10 puts Cu's and Ag's filled d levels too high, so such a compound's gap is typically 1 to 2 eV too narrow, and can close."], "values": {"mean_charges_e": {"Ag": 0.63, "Y": 2.19, "Cl": -0.69}, "charges_of_unlike_sites_e": {"Cl1": -0.75, "Cl2": -0.68, "Cl3": -0.67}, "mean_basin_volumes_Å3": {"Ag": 19.8, "Y": 14.0, "Cl": 29.3}}, "structure": {"cell": {"a": 12.637, "b": 6.972, "c": 9.687, "beta": 110.28}, "sites": [["Ag", "8f", 0.1203, 0.4684, 0.1966], ["Y", "4a", 0, 0, 0], ["Cl", "4e", 0, 0.8333, 0.25], ["Cl", "8f", 0.0926, 0.3212, 0.4503], ["Cl", "8f", 0.2001, 0.1423, 0.1339]], "relaxed_in": "r²SCAN+rVV10", "starting_structure": "a calculated one from the Alexandria database"}, "ground_state": {"method": "r²SCAN+rVV10", "program": "our DFT code", "energy_above_hull_meV_per_atom": 34, "magnetic_order": "none"}, "run_times": {"this_property": ["Our DFT code, r²SCAN+rVV10 single point with Bader charges (16 atoms, 98 k-points): 16 s on 16 vCPUs (Intel Xeon)."]}}